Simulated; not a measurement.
{"formula": "Ti6Al2N", "space_group": "P-3m1", "property": "magnetic moments under pressure", "method": {"name": "r²SCAN, from cells of slightly less and more volume with the shape and atoms relaxed, at 0 K", "program": "dft", "known_error": "In our tests of r²SCAN on three strongly magnetic metals, the net moment's fall with pressure was within 12% of the measured one in two of them, but three times too small in YFe₂, and in 29 crystals whose d ln m/d ln V was 1 or more, another meta-GGA found no magnetic order in half, and typically differed by a factor of two in the rest."}, "caution": "The crystal's structure or ground state is in some doubt; see the notes after the results.", "structure": {"cell": {"a": 5.778, "c": 4.707}, "sites": [["Ti", "6i", 0.168, 0.832, 0.2559], ["Al", "2d", "1/3", "2/3", 0.7551], ["N", "1a", 0, 0, 0]], "relaxed_in": "r²SCAN", "starting_structure": "a guess, made by putting other elements into another crystal's structure, and relaxing or resizing it with learned potentials"}, "values": {"log_moment_slope_with_log_volume": 1.86, "hydrostatic_bulk_modulus_GPa": 136}, "ground_state": {"method": "r²SCAN", "program": "dft", "energy_above_hull_meV_per_atom": 8, "magnetic_order": "antiferromagnetic", "kind_of_order_is_decided_in_this_method": false}, "notes_on_the_results": {"notes": ["With 2% less and more volume (steps of 0.02 in ln V), and the shape and atoms relaxed, in the same magnetic order, the pressure changes by +2.83 and −2.61 GPa, which is a bulk modulus of 136 GPa. Each 1% of volume changes a by 0.34% and c by 0.32%.", "The integral of the spin density's size, which is 0.23 μB per atom, changes by −3.55% when squeezed and by +3.89% when stretched, so d ln m/d ln V is 1.86.", "The remaining notes are on the crystal's structure and ground state.", "The magnetic order is undecided, since the lowest states are too close to rank with confidence. Only some starts reach its moments, and DFT often gives such a metal moments that the real one lacks, so this one's may not be real."]}, "run_times": {"this_property": ["r²SCAN relaxation in a fixed cell, 5 runs (18 atoms, 450 k-points, spin-polarised): from 19 s (1 step) to 30 s (3 steps) on 16 vCPUs (AMD EPYC), summing to 2.0 min."]}}